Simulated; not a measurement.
{"material": "amorphous Si₀.₉Zn₀.₁O₁.₉ on InGaP₂", "family": "amorphous insulators on silicon, germanium and other cubic channels", "design": {"channel": "InGaP2", "host": "Si", "guest": "Zn", "share": 0.1, "nitrogen": 0}, "what": "one cell of amorphous Si₀.₉Zn₀.₁O₁.₉", "formula": "Zn4O76Si36", "method": "Quenched from the melt with the learned potential PET-MAD, which also gave the vibrations, and relaxed with its cell in r²SCAN (our DFT code). The gap with vibrations is from one snapshot, so its difference from the gap at rest is noisy. A gap is at Γ. It passes over one filled level for every 20 anions, and up to as many empty ones that are spread over fewer than ten atoms. The optical permittivity is from r²SCAN in VASP.", "check_against_measurements": {"summary": "This method failed its check, against internal photoemission from one group on 12 channels and photoemission from seven groups on silicon. Between channels, a change in the insulator's conduction edge over the channel's valence edge was 0.68 eV off (root mean square), where 0.5 was allowed and predicting no change gives 0.70. A change of insulator was 0.69 eV off for electrons, against 0.64, and 0.87 for holes, against 0.92. Without silica, both were about twice as far off as predicting no change. Against internal photoemission, the conduction edges of insulators other than silica lay 0.5 eV too low on silicon, on average, and 0.5 eV too high on germanium. Barriers for holes were 0.7 eV too high on average, and Al₂O₃'s and HfO₂'s on silicon 0.9 to 2.3 eV too high. Nine of the alloy channels weren't compared, SiGe among them. The channel's gap, which the barrier for electrons subtracts, is unchecked, as are the density, the permittivity and the bonds.", "properties": {}}, "caveats": ["By our own rule, a cell is partly crystallised if its cations' strongest Bragg peak is over half a perfect crystal's. Glassy ones have 0.15 to 0.4 of it, and some lie between.", "The hybrid's gaps of these glasses can miss those of real films by about 2 eV either way. Silica's is 9.9 eV against a measured 8.9 (Afanas'ev and Stesmans, 2000)."], "quench_ps": 13.8, "partly_crystallised": false, "density_g_cm3": 2.183, "optical_permittivity_zz": 2.066, "gap_ev": {"r2scan": 5.949, "hse06": 5.682, "dielectric_dependent_pbe0": 8.91, "dielectric_dependent_pbe0_with_vibrations": 8.853}, "cations": {"Si": {"anions_around": 4.0, "median_bond_angstrom": 1.621}, "Zn": {"anions_around": 3.5, "median_bond_angstrom": 1.981}}, "largest_force_left_ev_angstrom": 0.043, "structure_from_learned_potential": {"lattice_angstrom": [[12.331, 0.0, 0.0], [0.0, 12.331, 0.0], [0.0, 0.0, 12.331]], "sites_fractional": [["O", 0.9127, 0.1147, 0.6573], ["O", 0.5232, 0.9283, 0.7657], ["O", 0.6044, 0.2722, 0.2052], ["O", 0.2093, 0.1269, 0.2685], ["O", 0.5845, 0.7642, 0.4387], ["O", 0.5667, 0.9415, 0.5581], ["O", 0.0724, 0.7702, 0.0198], ["Si", 0.1567, 0.3198, 0.5516], ["O", 0.7591, 0.6403, 0.4123], ["O", 0.4799, 0.3852, 0.3346], ["O", 0.5406, 0.1225, 0.6718], ["O", 0.463, 0.7759, 0.1642], ["O", 0.4977, 0.149, 0.8845], ["O", 0.4158, 0.3658, 0.1367], ["Si", 0.2999, 0.483, 0.6973], ["O", 0.2653, 0.6078, 0.6749], ["Si", 0.5365, 0.4397, 0.7707], ["Si", 0.177, 0.0591, 0.8072], ["O", 0.5723, 0.5465, 0.4599], ["O", 0.3002, 0.0094, 0.8322], ["O", 0.1478, 0.6011, 0.9071], ["Si", 0.3201, 0.4549, 0.1241], ["Zn", 0.3815, 0.8481, 0.7163], ["Si", 0.6204, 0.521, 0.9952], ["Si", 0.5589, 0.4913, 0.3373], ["O", 0.3019, 0.7993, 0.8408], ["Si", 0.0809, 0.1198, 0.2334], ["O", 0.8565, 0.9266, 0.5593], ["O", 0.3997, 0.9059, 0.001], ["Si", 0.1795, 0.0748, 0.0259], ["Si", 0.9692, 0.3384, 0.9062], ["Si", 0.1382, 0.7513, 0.1322], ["O", 0.2326, 0.7757, 0.5445], ["O", 0.1118, 0.9448, 0.8064], ["O", 0.2756, 0.4509, 0.8189], ["O", 0.0139, 0.4383, 0.1825], ["Si", 0.8417, 0.5526, 0.8875], ["O", 0.1949, 0.9216, 0.3962], ["O", 0.5414, 0.4823, 0.8958], ["O", 0.5228, 0.3139, 0.7606], ["Si", 0.8456, 0.0001, 0.6698], ["O", 0.0463, 0.2946, 0.6253], ["Si", 0.7349, 0.5648, 0.6734], ["O", 0.0308, 0.0206, 0.303], ["O", 0.6753, 0.4518, 0.2893], ["Si", 0.5017, 0.8382, 0.5108], ["O", 0.2899, 0.1262, 0.0772], ["O", 0.079, 0.083, 0.107], ["O", 0.0239, 0.7535, 0.8147], ["Si", 0.3714, 0.8641, 0.1294], ["Si", 0.1192, 0.5122, 0.2137], ["Si", 0.6952, 0.3683, 0.1879], ["Si", 0.048, 0.6849, 0.9228], ["O", 0.9432, 0.5297, 0.4235], ["O", 0.4153, 0.1828, 0.2494], ["O", 0.3278, 0.5935, 0.4757], ["O", 0.6665, 0.6604, 0.6093], ["Si", 0.4709, 0.192, 0.7637], ["O", 0.8716, 0.4244, 0.8807], ["O", 0.0828, 0.4003, 0.8937], ["Si", 0.1867, 0.4762, 0.9099], ["Si", 0.2351, 0.6455, 0.5499], ["O", 0.5609, 0.6181, 0.0595], ["O", 0.2528, 0.4404, 0.015], ["O", 0.8138, 0.6044, 0.7693], ["O", 0.1236, 0.1254, 0.7086], ["Si", 0.8592, 0.6004, 0.4896], ["Si", 0.4772, 0.2977, 0.2321], ["O", 0.9582, 0.295, 0.0307], ["O", 0.4588, 0.7602, 0.6094], ["O", 0.3475, 0.1928, 0.7244], ["O", 0.0085, 0.2302, 0.2352], ["O", 0.3983, 0.871, 0.4363], ["Zn", 0.4863, 0.0037, 0.8976], ["O", 0.0393, 0.8506, 0.6274], ["Si", 0.0795, 0.902, 0.3356], ["O", 0.5199, 0.5953, 0.2683], ["Si", 0.2898, 0.9022, 0.9151], ["O", 0.1995, 0.9458, 0.0019], ["O", 0.9009, 0.7105, 0.5472], ["Zn", 0.2929, 0.1253, 0.5984], ["O", 0.2642, 0.7892, 0.1246], ["O", 0.3663, 0.5781, 0.1285], ["O", 0.965, 0.2413, 0.8178], ["O", 0.2981, 0.9674, 0.5951], ["O", 0.3621, 0.9737, 0.2032], ["Si", 0.0192, 0.869, 0.7559], ["O", 0.4373, 0.4946, 0.6936], ["O", 0.2275, 0.4371, 0.215], ["Si", 0.6482, 0.6584, 0.4776], ["O", 0.8122, 0.5165, 0.5798], ["Si", 0.0084, 0.1955, 0.7017], ["O", 0.1508, 0.1327, 0.913], ["O", 0.2136, 0.2145, 0.5069], ["O", 0.7184, 0.0125, 0.6958], ["O", 0.648, 0.4776, 0.7144], ["O", 0.9388, 0.6159, 0.9468], ["Si", 0.476, 0.6443, 0.1553], ["Si", 0.5883, 0.0011, 0.6743], ["Si", 0.3217, 0.1023, 0.2037], ["Si", 0.9468, 0.833, 0.5359], ["O", 0.7318, 0.5724, 0.9535], ["Si", 0.2781, 0.8874, 0.4924], ["O", 0.9944, 0.8448, 0.4158], ["O", 0.13, 0.6193, 0.1385], ["O", 0.6569, 0.4235, 0.075], ["O", 0.1125, 0.5993, 0.5342], ["O", 0.9028, 0.9306, 0.7675], ["O", 0.1079, 0.395, 0.4545], ["Zn", 0.4488, 0.6048, 0.5688], ["Si", 0.0726, 0.5186, 0.4401], ["O", 0.0886, 0.8217, 0.2312], ["O", 0.1178, 0.5684, 0.3298], ["Si", 0.9509, 0.3235, 0.1596], ["O", 0.2434, 0.3986, 0.6171], ["O", 0.8212, 0.332, 0.1883]]}, "structure_after_r2scan": {"lattice_angstrom": [[12.312, -0.028, -0.267], [-0.028, 11.951, -0.277], [-0.267, -0.277, 12.877]], "sites_fractional": [["O", 0.9212, 0.1014, 0.6585], ["O", 0.5305, 0.9241, 0.7695], ["O", 0.6048, 0.276, 0.1844], ["O", 0.2053, 0.1381, 0.264], ["O", 0.5902, 0.7688, 0.4438], ["O", 0.5621, 0.9424, 0.5698], ["O", 0.0595, 0.7767, 0.0403], ["Si", 0.1527, 0.304, 0.5565], ["O", 0.7619, 0.63, 0.4181], ["O", 0.486, 0.3907, 0.3174], ["O", 0.5507, 0.1238, 0.6903], ["O", 0.4632, 0.7868, 0.1617], ["O", 0.5087, 0.1513, 0.8929], ["O", 0.418, 0.3688, 0.1235], ["Si", 0.2926, 0.486, 0.6992], ["O", 0.2633, 0.6123, 0.666], ["Si", 0.5368, 0.4504, 0.7723], ["Si", 0.1707, 0.0697, 0.8225], ["O", 0.5743, 0.5475, 0.4484], ["O", 0.297, 0.0297, 0.8493], ["O", 0.1508, 0.6119, 0.9315], ["Si", 0.32, 0.4572, 0.1121], ["Zn", 0.3849, 0.8452, 0.7103], ["Si", 0.6222, 0.5353, 0.9911], ["Si", 0.5639, 0.5002, 0.3241], ["O", 0.3141, 0.8103, 0.8331], ["Si", 0.0765, 0.117, 0.2302], ["O", 0.8578, 0.9091, 0.5649], ["O", 0.3973, 0.913, 0.0049], ["Si", 0.1647, 0.0632, 0.0298], ["Si", 0.961, 0.3428, 0.901], ["Si", 0.1352, 0.7601, 0.1449], ["O", 0.2269, 0.7643, 0.5226], ["O", 0.116, 0.9496, 0.7966], ["O", 0.2622, 0.4693, 0.8157], ["O", 0.0151, 0.4376, 0.1624], ["Si", 0.8362, 0.5613, 0.8853], ["O", 0.1972, 0.9377, 0.4112], ["O", 0.5411, 0.5063, 0.8898], ["O", 0.5403, 0.32, 0.7785], ["Si", 0.8495, 0.9876, 0.6715], ["O", 0.0393, 0.289, 0.6212], ["Si", 0.7357, 0.5679, 0.6708], ["O", 0.0306, 0.0303, 0.3111], ["O", 0.6768, 0.463, 0.2702], ["Si", 0.502, 0.8343, 0.5151], ["O", 0.2733, 0.1268, 0.0794], ["O", 0.0746, 0.0538, 0.115], ["O", 0.0356, 0.757, 0.8295], ["Si", 0.3686, 0.8716, 0.1261], ["Si", 0.1195, 0.5086, 0.2107], ["Si", 0.6941, 0.3758, 0.1698], ["Si", 0.0471, 0.6943, 0.9371], ["O", 0.9365, 0.4968, 0.4287], ["O", 0.4138, 0.1913, 0.2385], ["O", 0.3259, 0.57, 0.4781], ["O", 0.6749, 0.666, 0.6043], ["Si", 0.4834, 0.1968, 0.7781], ["O", 0.8602, 0.4279, 0.8797], ["O", 0.0738, 0.4096, 0.892], ["Si", 0.1831, 0.4824, 0.9107], ["Si", 0.2336, 0.6323, 0.5419], ["O", 0.5664, 0.6288, 0.0647], ["O", 0.2542, 0.4329, 0.0042], ["O", 0.8121, 0.6089, 0.7698], ["O", 0.1303, 0.1456, 0.7296], ["Si", 0.8612, 0.5812, 0.4914], ["Si", 0.4802, 0.3028, 0.2156], ["O", 0.9515, 0.2915, 0.0156], ["O", 0.4612, 0.7508, 0.6036], ["O", 0.3605, 0.2029, 0.7349], ["O", 0.0024, 0.2276, 0.2136], ["O", 0.3971, 0.867, 0.4426], ["Zn", 0.4967, 0.0009, 0.8988], ["O", 0.0446, 0.8344, 0.6352], ["Si", 0.0816, 0.9121, 0.3493], ["O", 0.519, 0.607, 0.2636], ["Si", 0.294, 0.9107, 0.9126], ["O", 0.1941, 0.936, 0.9892], ["O", 0.918, 0.6945, 0.5379], ["Zn", 0.2977, 0.1184, 0.6232], ["O", 0.2592, 0.7975, 0.1265], ["O", 0.3684, 0.5838, 0.1172], ["O", 0.9558, 0.2475, 0.8082], ["O", 0.3053, 0.9535, 0.6066], ["O", 0.3583, 0.9819, 0.2024], ["Si", 0.0247, 0.8616, 0.7572], ["O", 0.4303, 0.4902, 0.6973], ["O", 0.2322, 0.4401, 0.1999], ["Si", 0.6536, 0.6595, 0.478], ["O", 0.8114, 0.5098, 0.584], ["Si", 0.008, 0.1972, 0.7027], ["O", 0.1252, 0.1284, 0.9281], ["O", 0.2102, 0.1904, 0.5265], ["O", 0.725, 0.0045, 0.6989], ["O", 0.6392, 0.4905, 0.708], ["O", 0.9371, 0.6231, 0.9453], ["Si", 0.4785, 0.652, 0.1519], ["Si", 0.5934, 0.9978, 0.6845], ["Si", 0.3138, 0.1107, 0.1999], ["Si", 0.9562, 0.8232, 0.538], ["O", 0.7309, 0.5894, 0.9503], ["Si", 0.2794, 0.8833, 0.4963], ["O", 0.0018, 0.8533, 0.4272], ["O", 0.1301, 0.6265, 0.157], ["O", 0.6578, 0.431, 0.0609], ["O", 0.1125, 0.5792, 0.5254], ["O", 0.9059, 0.9185, 0.7657], ["O", 0.1094, 0.3665, 0.4527], ["Zn", 0.451, 0.5885, 0.5642], ["Si", 0.0681, 0.491, 0.4357], ["O", 0.0944, 0.8295, 0.2466], ["O", 0.1071, 0.5393, 0.3303], ["Si", 0.9468, 0.3219, 0.1401], ["O", 0.2353, 0.3923, 0.6233], ["O", 0.8195, 0.3363, 0.1688]]}, "run_times": ["r²SCAN and HSE06 on the channel's crystal in our DFT code (8 atoms): 85 s on 16 vCPUs (Intel Xeon).", "melt, quench and vibrations of the glass with PET-MAD, 6 runs (116 atoms): 1,247 to 2,965 s each on 4 vCPUs (AMD EPYC, Intel Xeon).", "r²SCAN relaxation of the glass in our DFT code, 6 runs (116 atoms): 167 to 259 s each on 16 vCPUs (AMD EPYC, Intel Xeon).", "levels of the glass in our DFT code, once with HSE06 and twice with dielectric-dependent PBE0, 6 runs (116 atoms): 216 to 389 s each on 16 vCPUs (AMD EPYC, Intel Xeon).", "melt and quench of the insulator on the channel with PET-MAD, 10 runs (248 atoms): 866 to 2,378 s each on 16 vCPUs (AMD EPYC, Intel Xeon).", "r²SCAN relaxation of the stack in our DFT code, 10 runs (248 atoms): 156 to 440 s each on 16 vCPUs (AMD EPYC, Intel Xeon)."]}